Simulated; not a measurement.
{"formula": "ZnSn3(P2O7)2", "space_group": "P2_1/c", "property": "electric field gradients and quadrupole couplings", "method": {"name": "r²SCAN", "program": "dft", "known_error": "In our tests on 74 crystals, 83 quadrupole couplings of various elements lay typically 10% from the measured ones, and within 25% four times in five, though small ones can be far off."}, "notes": ["The gradients are for atoms at rest. Vzz is the tensor's principal value of largest size. A coupling is the size of eQVzz/h, for the isotope's tabulated quadrupole moment Q (Stone, IAEA, INDC(NDS)-0833, 2021). A site's number counts its element's sites in the structure's order.", "Spin–orbit coupling is left out, which can move the gradients at and beside Sn. In our tests it moved some heavy elements' by next to nothing, and Bi's in Bi₂Se₃ by over half.", "The remaining notes are on the crystal's structure and ground state.", "The gap of an oxide of Zn, Cd, In or tetravalent Sn in r²SCAN is often half the real one."], "values": {"sites": {"Zn": {"Vzz_1e21_V_per_m2": -15.0, "asymmetry": 0.49, "Vzz_axis": "towards a neighbouring O", "isotope": "67Zn", "quadrupole_coupling_size_MHz": 44.2, "highest_NQR_line_MHz": 12.7}, "Sn1": {"Vzz_1e21_V_per_m2": -6.44, "asymmetry": 0.62}, "Sn2": {"Vzz_1e21_V_per_m2": -28.0, "asymmetry": 0.35}, "P1": {"Vzz_1e21_V_per_m2": 4.54, "asymmetry": 0.17}, "P2": {"Vzz_1e21_V_per_m2": 6.51, "asymmetry": 0.51}, "O1": {"Vzz_1e21_V_per_m2": 10.5, "asymmetry": 0.5, "isotope": "17O", "quadrupole_coupling_size_MHz": 6.5, "highest_NQR_line_MHz": 1.87}, "O2": {"Vzz_1e21_V_per_m2": 13.5, "asymmetry": 0.36, "isotope": "17O", "quadrupole_coupling_size_MHz": 8.33, "highest_NQR_line_MHz": 2.44}, "O3": {"Vzz_1e21_V_per_m2": 10.5, "asymmetry": 0.26, "isotope": "17O", "quadrupole_coupling_size_MHz": 6.53, "highest_NQR_line_MHz": 1.93}, "O4": {"Vzz_1e21_V_per_m2": 9.17, "asymmetry": 0.51, "isotope": "17O", "quadrupole_coupling_size_MHz": 5.68, "highest_NQR_line_MHz": 1.63}, "O5": {"Vzz_1e21_V_per_m2": 8.39, "asymmetry": 0.78, "isotope": "17O", "quadrupole_coupling_size_MHz": 5.19, "highest_NQR_line_MHz": 1.42}, "O6": {"Vzz_1e21_V_per_m2": 10.2, "asymmetry": 0.54, "isotope": "17O", "quadrupole_coupling_size_MHz": 6.34, "highest_NQR_line_MHz": 1.81}, "O7": {"Vzz_1e21_V_per_m2": 8.59, "asymmetry": 0.34, "isotope": "17O", "quadrupole_coupling_size_MHz": 5.32, "highest_NQR_line_MHz": 1.56}}}, "structure": {"cell": {"a": 8.476, "b": 7.509, "c": 9.747, "beta": 102.37}, "sites": [["Zn", "2a", 0, 0, 0], ["Sn", "2b", 0.5, 0, 0], ["Sn", "4e", 0.2952, 0.1403, 0.4692], ["P", "4e", 0.0574, 0.0554, 0.697], ["P", "4e", 0.3078, 0.7134, 0.1752], ["O", "4e", 0.0921, 0.0865, 0.8556], ["O", "4e", 0.1305, 0.6336, 0.1739], ["O", "4e", 0.1209, 0.5402, 0.866], ["O", "4e", 0.14, 0.1969, 0.6236], ["O", "4e", 0.2682, 0.6105, 0.5979], ["O", "4e", 0.388, 0.5765, 0.0938], ["O", "4e", 0.4041, 0.7258, 0.3235]], "relaxed_in": "r²SCAN", "starting_structure": "a calculated one from the Materials Project"}, "ground_state": {"method": "r²SCAN", "program": "dft", "energy_above_hull_meV_per_atom": 88, "magnetic_order": "none"}, "run_times": {"this_property": ["r²SCAN single point with electric field gradients (44 atoms, 60 k-points): 17 s on 16 vCPUs (AMD EPYC)."]}}